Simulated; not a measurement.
{"formula": "KCdF3", "space_group": "Pnma", "property": "Seebeck coefficient against doping and temperature", "of": {"carriers": "holes"}, "method": {"name": "Boltzmann equation at a constant relaxation time, on r²SCAN's bands with spin–orbit coupling", "program": "The DFT code and BoltzTraP2 26.3.1", "known_error": "In our only tests with gaps over 1 eV in r²SCAN, on three oxides and TiCoSb, whose gaps reach 2.2 eV, it fell short of all 14 measured coefficients, typically by a third. Our checks add no k-points between the lines that a note describes, so a value can occasionally be off by several times what they show, above all where many bands cross near an edge, as in a supercell."}, "notes": ["Each mass is that of one parabolic band with as many holes and the same conductivity or Seebeck coefficient.", "The values without an axis are for grains of all orientations side by side.", "While one sign of carrier conducts, the coefficient depends on how the relaxation time changes with energy, and not on its length. The second set of values has scattering in proportion to the density of states, which in doped crystals missed measurements by more, nearly always falling short, and sometimes had the wrong sign.", "Doping only moves the Fermi level in the static crystal's bands, which is crude at 10²¹ per cm³. Phonon drag and polarons are left out, and whether the crystal can be so doped or so heated isn't calculated.", "The remaining notes are on the crystal's structure and ground state.", "The gap of a halide in r²SCAN is typically 25 to 35% too narrow, by our tests."], "caution": "Some of these results are doubtful; see the notes after them.", "values": {"net_doping_per_cm3": [1e+18, 1e+19, 1e+20, 1e+21], "seebeck_coefficient_microvolt_per_K": {"300 K": [716, 517, 319, 124], "600 K": [773, 574, 376, 178], "900 K": [804, 606, 407, 208]}, "seebeck_coefficient_with_scattering_by_density_of_states_microvolt_per_K": {"300 K": [711, 513, 316, 124], "600 K": [772, 573, 375, 178], "900 K": [803, 605, 406, 207]}, "seebeck_coefficient_by_axis_microvolt_per_K": {"a": {"300 K": [720, 521, 323, 126], "600 K": [775, 577, 378, 180], "900 K": [805, 607, 408, 209]}, "b": {"300 K": [709, 511, 313, 121], "600 K": [769, 570, 372, 175], "900 K": [802, 603, 405, 206]}, "c": {"300 K": [719, 520, 322, 126], "600 K": [774, 576, 378, 179], "900 K": [805, 606, 408, 209]}}, "conductivity_over_relaxation_time_1e18_per_ohm_m_s": {"300 K": [0.021, 0.21, 2.1, 21], "600 K": [0.02, 0.2, 2.0, 20], "900 K": [0.019, 0.19, 1.9, 19]}, "conductivity_over_relaxation_time_by_axis_1e18_per_ohm_m_s": {"a": {"300 K": [0.021, 0.21, 2.1, 21], "600 K": [0.02, 0.2, 2.0, 20], "900 K": [0.02, 0.2, 2.0, 19]}, "b": {"300 K": [0.023, 0.23, 2.3, 22], "600 K": [0.021, 0.21, 2.1, 20], "900 K": [0.02, 0.2, 2.0, 19]}, "c": {"300 K": [0.02, 0.2, 2.0, 19], "600 K": [0.019, 0.19, 1.9, 19], "900 K": [0.018, 0.18, 1.8, 18]}}, "fermi_level_below_the_valence_band_top_eV": {"300 K": [-0.16, -0.1, -0.04, 0.05], "600 K": [-0.36, -0.24, -0.12, 0.02], "900 K": [-0.57, -0.39, -0.21, -0.01]}, "conductivity_mass_in_electron_masses": {"300 K": [1.3, 1.3, 1.3, 1.4], "600 K": [1.4, 1.4, 1.4, 1.4], "900 K": [1.5, 1.5, 1.5, 1.5]}, "seebeck_mass_in_electron_masses": {"300 K": [5.6, 5.6, 5.5, 4.7], "600 K": [4.3, 4.3, 4.3, 4.0], "900 K": [3.7, 3.7, 3.7, 3.4]}, "highest_power_factor_over_relaxation_time_1e10_W_per_m_K2_s": {"300 K": 35, "600 K": 62, "900 K": 82}, "doping_at_that_power_factor_per_cm3": {"300 K": 6e+20, "600 K": 1e+21, "900 K": 1e+21}, "seebeck_coefficient_at_that_power_factor_microvolt_per_K": {"300 K": 171, "600 K": 178, "900 K": 208}, "gap_of_these_bands_eV": 4.1}, "structure": {"cell": {"a": 6.178, "b": 8.632, "c": 6.064}, "sites": [["K", "4c", 0.0436, 0.25, 0.4894], ["Cd", "4a", 0, 0, 0], ["F", "4c", 0.4753, 0.25, 0.5798], ["F", "8d", 0.2088, 0.5422, 0.707]], "relaxed_in": "r²SCAN", "starting_structure": "a measured one from the Crystallography Open Database"}, "ground_state": {"method": "r²SCAN", "program": "dft", "energy_above_hull_meV_per_atom": 0, "magnetic_order": "none"}, "notes_on_the_results": {"notes": ["The bands have a gap of 4.10 eV, against a gap of 4.11 eV without spin–orbit coupling.", "Within 0.3 eV of their top, the valence bands have maxima at Γ (one valley, shared by 3 bands) and at the zone-boundary point k = (0.5, 0, 0.5) (one valley). Here k is in the reciprocal axes of the conventional cell. Valleys with a barrier of under 15 meV between them count as one. Where two bands cross, the interpolation can make the crossing look like a valley.", "The sums count the calculated bands' states within 1.2 eV of the band edges, with BoltzTraP2's limit on the Fermi function's argument (fd._FD_XMAX) set to 60. For the second set, our script finds the mean squared velocity at each energy in bins of 0.005 meV, on up to eight randomly shifted k-meshes.", "BoltzTraP2 interpolated the bands from 628 k-points that symmetry leaves distinct, and misses further points near the edges by about 1 meV. The crystal's lattice planes lie up to 8.6 Å apart, so each k-point near a band edge was put on a line of 12 across the zone, at right angles to those planes. As a check, the sums were repeated with lines of half as many, and with a Fourier series that is smoother from one line to the next, each time with other random shifts. That changes the given tables of Seebeck coefficients and conductivities by 4% or less, with a coefficient's size taken as at least 86 μV/K and at most 500.", "The highest power factor is sought among the dopings of 10¹⁷ to 10²¹ per cm³ that give the coefficient the carriers' own sign, and leave the Fermi level within 0.5 eV of the gap. At 600 and 900 K it is still rising at one of those limits."]}, "run_times": {"this_property": ["r²SCAN+SOC single point with band energies, 3 runs (20 atoms, 36 k-points): from 31 s (bands at 32 k-points) to 1.9 min (bands at 148 k-points) on 16 vCPUs (Intel Xeon), summing to 3.9 min.", "r²SCAN+SOC single point with band energies, 2 runs (20 atoms, 36 k-points, bands at 174 k-points): 3.3 to 4.1 min each on 16 vCPUs (Intel Xeon).", "BoltzTraP2, band interpolation and Boltzmann transport, 3 runs (20 atoms, 10 bands): from 15 s (486 irreducible k-points) to 17 s (628 irreducible k-points) on 4 vCPUs (AMD EPYC), summing to 48 s.", "BoltzTraP2, band interpolation and search for valleys (20 atoms, 10 bands, 286 irreducible k-points): 2 s on 4 vCPUs (Intel Xeon).", "Together these used 3.1 vCPU-hours."]}}